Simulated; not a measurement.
{"formula": "YTa6Cl18", "space_group": "R-3", "property": "relaxed structure and formation energy", "method": {"name": "r²SCAN+rVV10", "program": "dft", "known_error": "On compounds with a large volume per atom in our tests, it missed measured formation enthalpies by 0.06 eV per atom and volumes by 1.7% on average. Its competing phases and elements may have used any of our builds. Put on one zero, their energies agreed within 0.13 meV per atom in nine of ten, but about one magnetic run in fifty ended in another state."}, "notes": ["A learned potential took the relaxation's first steps, and DFT finished it. No distortion of lower symmetry was looked for, except any that an order of spins or orbitals brings, so the crystal may be unstable against one.", "The values with spin–orbit coupling rest on a further run, with no atom moved and the spins started along c. All the others leave it out.", "In our tests the cohesive energies of 22 transition metals missed by 0.4 eV per atom on average, and a compound carries its elements' errors in proportion.", "A label such as Cl1 counts that element's sites, in the structure's order.", "Our list of phases has no other structure of this formula, so none was compared.", "Its gap is called direct or indirect in the zone of the magnetic cell, which is twice as large as the crystal's primitive cell and folds its bands.", "r²SCAN+rVV10 can choose the wrong magnetic order, or give one to a crystal that really has none."], "caution": "Some of these results are doubtful; see the notes after them.", "structure": {"cell": {"a": 9.226, "c": 25.247}, "sites": [["Y", "3a", 0, 0, 0], ["Ta", "18f", 0.0402, 0.1984, 0.547], ["Cl", "18f", 0.032, 0.2488, 0.9398], ["Cl", "18f", 0.047, 0.233, 0.3896], ["Cl", "18f", 0.0552, 0.247, 0.1673]], "relaxed_in": "r²SCAN+rVV10", "before_relaxation": {"source": "a guess, made by putting other elements into another crystal's structure, and relaxing or resizing it with learned potentials", "space_group": "R-3", "cell": {"a": 9.415, "c": 25.269}, "sites": [["Y", "3a", 0, 0, 0], ["Ta", "18f", 0.043, 0.196, 0.5471], ["Cl", "18f", 0.0213, 0.2401, 0.9398], ["Cl", "18f", 0.0505, 0.2302, 0.3895], ["Cl", "18f", 0.0548, 0.2564, 0.1669]]}}, "values": {"formation_energy_eV_per_atom": -1.779, "energy_above_hull_meV_per_atom": 0, "cohesive_energy_eV_per_atom": 4.9, "band_gap_eV": 0.28, "gap_is_direct": false, "least_direct_gap_eV": 0.31, "density_g_per_cm3": 4.85, "volume_Å3_per_atom": 24.82, "magnetic_order": "antiferromagnetic", "kind_of_order_is_decided_in_this_method": false, "net_moment_μB_per_formula_unit": 0.0, "formation_energy_with_spin_orbit_eV_per_atom": -1.776, "band_gap_with_spin_orbit_eV": 0.27, "dimensions_of_bonding": 3, "is_polar": false, "nearest_neighbours_Å": {"Ta–Cl": 2.44, "Y–Cl": 2.64}, "neighbours": {"Y": "6 Cl at 2.64 Å [YCl₆ octahedron]", "Ta": "5 Cl (4 at 2.44 and 1 at 2.62 Å) and 4 Ta (2 at 2.90 and 2 at 2.91 Å)", "Cl1": "1 Ta at 2.62 Å and 1 Y at 2.64 Å", "Cl2": "2 Ta at 2.44 Å (73° apart)", "Cl3": "2 Ta at 2.44 Å (73° apart)"}, "lowest_mixture_of_other_formulas": [{"formula": "Ta2Cl5", "space_group": "Ia-3d", "share_of_atoms": 0.84, "formation_energy_eV_per_atom": -1.591, "structure_is_from": "the Materials Project"}, {"formula": "YCl3", "space_group": "Cmcm", "share_of_atoms": 0.16, "formation_energy_eV_per_atom": -2.705, "structure_is_from": "our own calculations"}], "energy_above_that_mixture_meV_per_atom": -10}, "notes_on_the_results": {"notes": ["The hull is built from a list of measured and predicted phases of these elements, in the same method. Most of those were relaxed by a learned potential and then loosely by DFT, which in a few left the potential's cell as it was. Unlike the crystal, the competing phases and elements weren't searched for opposed orders of spins that no one atom holds, which could lower some of them.", "Through its 6 Cl, Y shares corners with 6 Ta. Through its 5 Cl, Ta shares corners with 1 Y and 4 Ta (Ta–Cl–Ta 73°).", "The formation energy is relative to hcp Y (ferromagnetic in r²SCAN+rVV10, unlike the real metal; the moments lower that metal by about 40 meV per Y atom), bcc Ta and Cl₂ molecules.", "The YCl₃ in the mixture lies 29 meV per atom below a measured form, which is in space group C2/m (COD 1528118).", "The relaxed crystal is itself among the listed phases, one built by analogy with a form of LuNb₆Cl₁₈.", "The magnetic order is undecided, since the lowest states are too close to rank with confidence. Each spin is spread over several atoms or lies between them. The spin density's absolute value adds up to 1.15 μB per formula unit, and the moments within atomic spheres, without their signs, to 0.57. The state that counts as parallel spins has a net moment of 1.00 μB per formula unit.", "The gap depends on the order: in r²SCAN+rVV10 and on the same k-points, another state, with a net moment of 1.0 μB per formula unit, has a gap that is 0.06 eV narrower.", "Spin–orbit coupling changes the gap by at most a third, and on average narrows the direct gaps by under a third of the least one, so the bands are taken not to be inverted by it. Its band edges weren't searched for again with spin–orbit coupling, so its gap with that may be too wide.", "In r²SCAN+rVV10, a gap as narrow as this crystal's is often half the real one, or less."]}, "run_times": {"relaxation_and_ground_state": ["The learned potential PET-MAD, first guess at the structure, which DFT may not use (25 atoms): 12 s on 4 vCPUs (AMD EPYC).", "r²SCAN+rVV10 single point, 5 runs (25 atoms): from 8 s (25 k-points, spin-polarised, light settings) to 35 s (196 k-points) on 16 vCPUs (Intel Xeon), summing to 97 s.", "r²SCAN+rVV10 single point (25 atoms, 25 k-points, light settings): 20 s on 4 vCPUs (Intel Xeon).", "r²SCAN+rVV10 relaxation (25 atoms, 50 k-points, spin-polarised, 5 steps): 30 s on 16 vCPUs (Intel Xeon).", "r²SCAN+rVV10 single point, 7 runs (spin-polarised): from 47 s (25 atoms, 2×2×2 k-mesh, light settings) to 17 min (50 atoms, 32 k-points) on 4 vCPUs (Intel Xeon), summing to 29 min.", "r²SCAN+rVV10 single point, 6 runs (50 atoms, spin-polarised): from 45 s (98 k-points) to 11 min (32 k-points) on 16 vCPUs, summing to 21 min.", "r²SCAN+rVV10 single point with band energies, 3 runs (50 atoms, spin-polarised): from 36 s (16 k-points, bands at 9 k-points) to 3.6 min (32 k-points, bands at 48 k-points) on 16 vCPUs (Intel Xeon), summing to 7.6 min.", "r²SCAN+rVV10+SOC single point with band energies (50 atoms, 16 k-points, bands at 9 k-points): 30 min on 16 vCPUs (Intel Xeon).", "Together these used 18 vCPU-hours."]}}